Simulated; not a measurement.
{"material": "amorphous Zr₆₅Ta₂₉Hf₆ oxide", "nominal_atomic_percent": {"Hf": 1.91, "O": 68.2, "Ta": 9.22, "Zr": 20.67}, "how_its_cells_were_made": "The learned potential PET-MAD-S 1.6 cooled 6 melts of about 101 atoms (starting temperature 4000 to 4400 K) at 88 to 97 K/ps, with its pressure corrected to DFT's, to 45% of their starting temperature, and then to 300 K in a few ps. VASP, in r²SCAN+rVV10 without spin, then relaxed each glass's atoms and volume at 0 K. Springs kept the hot anions from pairing. So fast a quench leaves more disorder than a real glass has, and the composition may really crystallise or unmix.", "cells": 6, "density": {"method": "The volume that VASP's r²SCAN+rVV10 gave after the learned potential's quench.", "known_error": "It was 4% from the measured density (root mean square) in 45 oxide glasses and dense films.", "g_per_cm3": 6.56}, "thermal_conductivity": {"method": "Calculated by the harmonic theory of Allen and Feldman, in r²SCAN+rVV10 without spin, by our plane-wave PAW DFT code. That relaxed each cell's atoms again at its volume, to 0.003 eV/Å, and found its force constants by perturbation theory, at 500 eV and Γ. They were interpolated to 4×4×4 wavevectors, with the long-ranged forces of the Born charges. A mode's diffusivity sums its couplings to the others by the heat flux, and we gave that sum's delta function a Gaussian's standard deviation of 1.1 to 1.2 meV, which is four spacings of the lower half of the modes. The modes have Bose–Einstein statistics, and the structure is frozen at every temperature. Anharmonicity, the long free paths of sound waves, any electrons' heat and a film's interfaces are left out.", "known_error": "It usually reads low, and it failed its check on films. For about 55 bulk oxide glasses at room temperature, it gave a median 0.8 of the measured value, and 0.65 to 1.1 for eight in ten. About a quarter of those were measured as diffusivities, which we multiplied by our own heat capacities. For 19 oxide and nitride films the median was 0.8 too, but that range was 0.5 to 1.6, and it predicted the changes between one laboratory's films no better than assuming none. In–Zn and In–Ga–Zn oxides read 0.45 to 0.75, and no oxide of Hf or Zr could be checked. Other temperatures are nearly unchecked, and the cold values can be much lower still, as Si₃N₄'s was at 100 K.", "numerical_tests": "In tests on three to fourteen oxide cells each, other k-points, a higher cutoff or HSE06 moved the value at 300 K by under 2%. Twice the atoms moved Al₂O₃'s by 2%, and SiO₂'s by −1 ± 8%. VASP's force constants, with our own sum, agreed within 3% in two cells.", "cautions": ["Some of these results are doubtful; see the notes after them."], "at_300_k_w_per_m_k": 0.904, "its_standard_error_over_the_cells": 0.02, "by_cell_at_300_k_w_per_m_k": {"1": 0.874, "2": 1.02, "3": 0.879, "4": 0.88, "5": 0.914, "6": 0.861}, "thermal_diffusivity_at_300_k_mm2_per_s": 0.367, "by_temperature_w_per_m_k": {"100 K": 0.43, "150 K": 0.61, "200 K": 0.742, "250 K": 0.837, "300 K": 0.904, "400 K": 0.989, "500 K": 1.04, "600 K": 1.06}, "notes_on_the_results": {"cautions": ["In cells 1, 2 and 5, some interpolated modes away from Γ are imaginary, and are left out.", "In cell 2, halving or doubling the Gaussian changes the value at 100 K by 11%."]}}, "minimum_thermal_conductivity": {"method": "Cahill and Pohl's formula, for comparison, with the speeds of sound from Voigt's averages of VASP's r²SCAN+rVV10 elastic constants. For those a learned potential proposed how the ions follow a strain.", "known_error": "For about 75 oxides and nitrides, the value at 300 K was a median 1.0 times the measured one, and 0.7 to 1.6 for eight in ten. Such cells' Young's moduli average about a fifth under the measured ones, so the speeds are probably a tenth low.", "longitudinal_and_transverse_speeds_km_per_s": [5.18, 2.7], "at_300_k_w_per_m_k": 0.96, "at_high_temperature_w_per_m_k": 1.1}, "thermodynamics": {"method": "Our harmonic sums over the same r²SCAN+rVV10 modes of our DFT code, at constant volume.", "known_error": "They weren't checked against measurements. They leave out anharmonicity, expansion, the glass transition and the configurational entropy.", "heat_capacity_j_per_g_k": {"100 K": 0.149, "150 K": 0.23, "200 K": 0.293, "250 K": 0.34, "300 K": 0.375, "400 K": 0.419, "500 K": 0.445, "600 K": 0.46}, "vibrational_entropy_at_300_k_j_per_k_and_mole_of_atoms": 19.1, "zero_point_energy_mev_per_atom": 69.7}, "vibrations": {"method": "Our sums over the same harmonic r²SCAN+rVV10 modes and Allen–Feldman diffusivities of our DFT code, with the cells pooled. A participation ratio is 1 where all atoms share a mode's energy equally.", "known_error": "They weren't checked against measurements. In four cells of various glasses, VASP's wavenumbers agreed within about 5 cm⁻¹ (root mean square). So small a cell describes the lowest band poorly, and overstates a localised mode's participation ratio.", "columns": ["per cent of the modes", "their mean diffusivity in mm²/s", "per cent of the conductivity at 300 K", "their mean participation ratio at Γ", "per cent of the infrared intensity at Γ, by the Born charges of every cell"], "by_wavenumber_per_cm": {"0 to 50": [1.5, 0.991, 5.4, 0.18, 0.1], "50 to 100": [6.3, 0.533, 12.0, 0.24, 0.7], "100 to 150": [8.7, 0.433, 13.3, 0.3, 1.6], "150 to 200": [8.8, 0.396, 12.0, 0.36, 3.2], "200 to 250": [9.1, 0.367, 11.0, 0.41, 6.1], "250 to 300": [8.6, 0.34, 9.2, 0.42, 10.1], "300 to 350": [7.6, 0.316, 7.2, 0.41, 13.3], "350 to 400": [7.4, 0.31, 6.4, 0.39, 14.0], "400 to 450": [7.0, 0.314, 5.7, 0.36, 11.6], "450 to 500": [6.9, 0.294, 4.9, 0.34, 10.6], "500 to 550": [5.8, 0.278, 3.5, 0.3, 7.7], "550 to 600": [5.3, 0.275, 2.9, 0.27, 5.8], "600 to 650": [4.4, 0.277, 2.2, 0.26, 5.2], "650 to 700": [3.3, 0.283, 1.5, 0.27, 2.8], "700 to 750": [2.8, 0.305, 1.2, 0.25, 2.2], "750 to 800": [2.8, 0.273, 1.0, 0.21, 2.2], "800 to 850": [1.9, 0.186, 0.4, 0.14, 1.1], "850 to 900": [1.1, 0.124, 0.1, 0.08, 1.1], "900 to 950": [0.7, 0.044, 0.0, 0.05, 0.5], "950 to 1000": [0.1, 0.019, 0.0, 0.02, 0.1]}}, "dielectric_response": {"method": "Perturbation theory in r²SCAN+rVV10 by our DFT code, on a shifted 2×2×2 mesh, with the ions' part from the harmonic modes at Γ. One soft mode can dominate that part in a cell, so these are medians over every cell.", "known_error": "These weren't themselves checked against measurements. In 356 oxide cells both constants were a median 2% above those of a method in VASP, whose static constant erred by about 25% against measured oxides. That one was 1.6 to 1.8 times too high for five of nine films with much La or Zr, and only 0.4 to 0.6 of the four highest measured constants, those of Nb₂O₅, SrTa₂O₆, LaLuO₃ and a bismuth borate.", "electronic_dielectric_constant": 4.6, "static_dielectric_constant": 22.8, "mean_born_charges_e": {"Hf": 5.17, "O": -2.54, "Ta": 5.91, "Zr": 5.28}}, "run_times": ["r²SCAN+rVV10 relaxation, perturbation theory with a field and Allen–Feldman sums in our DFT code, 6 runs (97 to 104 atoms): 584 to 674 s each on 16 vCPUs (AMD EPYC)."]}